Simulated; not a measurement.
{"series": "Core levels after adsorption of aldehydes and ketones on amorphous Si₂N₂O with 1.7 NH₂, 3.4 OH and 3.4 NH per nm²", "what_changes": "the groups on the carbonyl", "about": "These values are gathered from the members' own records, and the series may have further members that aren't given here. A pair of members is compared in the methods that have both. The methods disagree on it if two put it in opposite orders, each by more than any stated margin, and it's otherwise too close to tell if one is within that margin. Signs are counted likewise. A percentage is null where the mean size is within the margin. Agreement between methods doesn't show that they're right.", "quantities": [{"quantity": "O 1s binding energy from the clean face's vacuum level, in eV", "methods_and_checks": ["Plane-wave PAW DFT in VASP 6.6.1, as the difference of total energies with and without a core hole, corrected on a surface for the hole's periodic images. Each functional takes the same structure, which r²SCAN+rVV10 in our DFT code relaxed, mostly from a learned potential's proposal. Each element's binding energies are tied to one measured line, so the functionals' agreement on their size shows little, and it's their changes between members that test them. The runs have a frozen core, and on our test molecules r²SCAN's 2p shifts of Al, Si, P and S were on average 6 to 7% larger than all-electron PySCF's, by up to 0.6 eV, and some metals' were off by as large a share or more. A small shift whose initial- and final-state parts nearly cancel can be off by a larger one. A member with unlike atoms of an element gives the sort that its note names. Unless the quantity names an element, that atom can be of another element from one member to the next, as the one that binds comes first. Outside metals each face has its own zero, its vacuum level, so a change of binding energy between faces includes that of their potentials, and spectra wouldn't show it as it stands. Members can differ in their site and coverage, and their own records have the known errors."], "members": [{"member": "MeCHO", "note": "1s of O in MeCHO, bonded to C, and to Si of the surface; its sort is unchecked against measurements", "r²SCAN": 537.01, "HSE06": 537.01, "PBEsol": 537.05}, {"member": "acetone", "note": "1s of O in acetone, bonded to C, and to Si of the surface; its sort is unchecked against measurements", "r²SCAN": 536.87, "HSE06": 536.87, "PBEsol": 536.92}, {"member": "butanal", "note": "1s of O in butanal, bonded to C, and to Si of the surface; its sort is unchecked against measurements", "r²SCAN": 536.93, "HSE06": 536.93, "PBEsol": 536.97}], "agreement": {"margin": 0.1, "all methods": {"on_each_member's_sign": {"agree": 3, "disagree": 0}, "on_each_pair's_order": {"agree": 1, "disagree": 0, "too_close_to_tell": 2}}, "HSE06 against r²SCAN": {"on_each_member's_sign": {"agree": 3, "disagree": 0}, "on_each_pair's_order": {"agree": 1, "disagree": 0, "too_close_to_tell": 2}, "mean_difference": 0.0, "mean_absolute_difference_as_percent_of_the_mean_size": 0.0, "mean_absolute_difference_in_changes_between_members_as_percent_of_their_mean_size": null}, "PBEsol against r²SCAN": {"on_each_member's_sign": {"agree": 3, "disagree": 0}, "on_each_pair's_order": {"agree": 1, "disagree": 0, "too_close_to_tell": 2}, "mean_difference": 0.0433, "mean_absolute_difference_as_percent_of_the_mean_size": 0.0, "mean_absolute_difference_in_changes_between_members_as_percent_of_their_mean_size": null}}}, {"quantity": "shift of the named atom's line from the free molecule's, in eV", "methods_and_checks": ["Plane-wave PAW DFT in VASP 6.6.1, as the difference of total energies with and without a core hole, corrected on a surface for the hole's periodic images. Each functional takes the same structure, which r²SCAN+rVV10 in our DFT code relaxed, mostly from a learned potential's proposal. Each element's binding energies are tied to one measured line, so the functionals' agreement on their size shows little, and it's their changes between members that test them. The runs have a frozen core, and on our test molecules r²SCAN's 2p shifts of Al, Si, P and S were on average 6 to 7% larger than all-electron PySCF's, by up to 0.6 eV, and some metals' were off by as large a share or more. A small shift whose initial- and final-state parts nearly cancel can be off by a larger one. A member with unlike atoms of an element gives the sort that its note names. Unless the quantity names an element, that atom can be of another element from one member to the next, as the one that binds comes first. Outside metals each face has its own zero, its vacuum level, so a change of binding energy between faces includes that of their potentials, and spectra wouldn't show it as it stands. Members can differ in their site and coverage, and their own records have the known errors."], "members": [{"member": "MeCHO", "note": "1s of O in MeCHO, bonded to C, and to Si of the surface; counted from free MeCHO's O bonded to C; its sort is unchecked against measurements", "r²SCAN": -1.45, "HSE06": -1.45, "PBEsol": -1.51}, {"member": "acetone", "note": "1s of O in acetone, bonded to C, and to Si of the surface; counted from free acetone's O bonded to C; its sort is unchecked against measurements", "r²SCAN": -0.91, "HSE06": -0.93, "PBEsol": -0.96}, {"member": "butanal", "note": "1s of O in butanal, bonded to C, and to Si of the surface; counted from free butanal's O bonded to C; its sort is unchecked against measurements", "r²SCAN": -1.27, "HSE06": -1.27, "PBEsol": -1.32}], "agreement": {"margin": 0.1, "all methods": {"on_each_member's_sign": {"agree": 3, "disagree": 0}, "on_each_pair's_order": {"agree": 3, "disagree": 0}}, "HSE06 against r²SCAN": {"on_each_member's_sign": {"agree": 3, "disagree": 0}, "on_each_pair's_order": {"agree": 3, "disagree": 0}, "mean_difference": -0.00667, "mean_absolute_difference_as_percent_of_the_mean_size": 0.6, "mean_absolute_difference_in_changes_between_members_as_percent_of_their_mean_size": 3.7}, "PBEsol against r²SCAN": {"on_each_member's_sign": {"agree": 3, "disagree": 0}, "on_each_pair's_order": {"agree": 3, "disagree": 0}, "mean_difference": -0.0533, "mean_absolute_difference_as_percent_of_the_mean_size": 4.4, "mean_absolute_difference_in_changes_between_members_as_percent_of_their_mean_size": 1.9}}}, {"quantity": "C 1s binding energy from the clean face's vacuum level, in eV", "methods_and_checks": ["Plane-wave PAW DFT in VASP 6.6.1, as the difference of total energies with and without a core hole, corrected on a surface for the hole's periodic images. Each functional takes the same structure, which r²SCAN+rVV10 in our DFT code relaxed, mostly from a learned potential's proposal. Each element's binding energies are tied to one measured line, so the functionals' agreement on their size shows little, and it's their changes between members that test them. The runs have a frozen core, and on our test molecules r²SCAN's 2p shifts of Al, Si, P and S were on average 6 to 7% larger than all-electron PySCF's, by up to 0.6 eV, and some metals' were off by as large a share or more. A small shift whose initial- and final-state parts nearly cancel can be off by a larger one. A member with unlike atoms of an element gives the sort that its note names. Unless the quantity names an element, that atom can be of another element from one member to the next, as the one that binds comes first. Outside metals each face has its own zero, its vacuum level, so a change of binding energy between faces includes that of their potentials, and spectra wouldn't show it as it stands. Members can differ in their site and coverage, and their own records have the known errors."], "members": [{"member": "MeCHO", "note": "1s of C in MeCHO, bonded to H, O and C, and to N of the surface; its sort is unchecked against measurements", "r²SCAN": 292.7, "HSE06": 292.78, "PBEsol": 292.63}, {"member": "acetone", "note": "1s of C in acetone, bonded to O and 2 C, and to N of the surface; its sort is unchecked against measurements", "r²SCAN": 292.72, "HSE06": 292.82, "PBEsol": 292.7}, {"member": "butanal", "note": "1s of C in butanal, bonded to H, O and C, and to N of the surface; its sort is unchecked against measurements", "r²SCAN": 292.49, "HSE06": 292.57, "PBEsol": 292.42}], "agreement": {"margin": 0.1, "all methods": {"on_each_member's_sign": {"agree": 3, "disagree": 0}, "on_each_pair's_order": {"agree": 2, "disagree": 0, "too_close_to_tell": 1}}, "HSE06 against r²SCAN": {"on_each_member's_sign": {"agree": 3, "disagree": 0}, "on_each_pair's_order": {"agree": 2, "disagree": 0, "too_close_to_tell": 1}, "mean_difference": 0.0867, "mean_absolute_difference_as_percent_of_the_mean_size": 0.0, "mean_absolute_difference_in_changes_between_members_as_percent_of_their_mean_size": 8.7}, "PBEsol against r²SCAN": {"on_each_member's_sign": {"agree": 3, "disagree": 0}, "on_each_pair's_order": {"agree": 2, "disagree": 0, "too_close_to_tell": 1}, "mean_difference": -0.0533, "mean_absolute_difference_as_percent_of_the_mean_size": 0.0, "mean_absolute_difference_in_changes_between_members_as_percent_of_their_mean_size": 21.7}}}, {"quantity": "shift from the substrate's own line, of a surface atom that the species has changed, in eV", "methods_and_checks": ["Plane-wave PAW DFT in VASP 6.6.1, as the difference of total energies with and without a core hole, corrected on a surface for the hole's periodic images. Each functional takes the same structure, which r²SCAN+rVV10 in our DFT code relaxed, mostly from a learned potential's proposal. Each element's binding energies are tied to one measured line, so the functionals' agreement on their size shows little, and it's their changes between members that test them. The runs have a frozen core, and on our test molecules r²SCAN's 2p shifts of Al, Si, P and S were on average 6 to 7% larger than all-electron PySCF's, by up to 0.6 eV, and some metals' were off by as large a share or more. A small shift whose initial- and final-state parts nearly cancel can be off by a larger one. A member with unlike atoms of an element gives the sort that its note names. Unless the quantity names an element, that atom can be of another element from one member to the next, as the one that binds comes first. Outside metals each face has its own zero, its vacuum level, so a change of binding energy between faces includes that of their potentials, and spectra wouldn't show it as it stands. Members can differ in their site and coverage, and their own records have the known errors."], "members": [{"member": "MeCHO", "note": "2p3/2 of surface Si bonded to O and 3 N, and to O of the species; its sort is unchecked against measurements", "r²SCAN": 0.66, "HSE06": 0.68, "PBEsol": 0.62}, {"member": "acetone", "note": "2p3/2 of surface Si bonded to O and 3 N, and to O of the species; its sort is unchecked against measurements", "r²SCAN": 0.69, "HSE06": 0.7, "PBEsol": 0.64}, {"member": "butanal", "note": "2p3/2 of surface Si bonded to O and 3 N, and to O of the species; its sort is unchecked against measurements", "r²SCAN": 0.64, "HSE06": 0.66, "PBEsol": 0.59}], "agreement": {"margin": 0.1, "all methods": {"on_each_member's_sign": {"agree": 3, "disagree": 0}, "on_each_pair's_order": {"agree": 0, "disagree": 0, "too_close_to_tell": 3}}, "HSE06 against r²SCAN": {"on_each_member's_sign": {"agree": 3, "disagree": 0}, "on_each_pair's_order": {"agree": 0, "disagree": 0, "too_close_to_tell": 3}, "mean_difference": 0.0167, "mean_absolute_difference_as_percent_of_the_mean_size": 2.5, "mean_absolute_difference_in_changes_between_members_as_percent_of_their_mean_size": null}, "PBEsol against r²SCAN": {"on_each_member's_sign": {"agree": 3, "disagree": 0}, "on_each_pair's_order": {"agree": 0, "disagree": 0, "too_close_to_tell": 3}, "mean_difference": -0.0467, "mean_absolute_difference_as_percent_of_the_mean_size": 7.0, "mean_absolute_difference_in_changes_between_members_as_percent_of_their_mean_size": null}}}]}